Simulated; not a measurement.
{"formula": "ScAl3", "space_group": "Pm-3m", "property": "dilute substitutional solute", "of": {"solute": "As"}, "method": {"name": "r²SCAN supercell, relaxed in a fixed cell and corrected for its strain", "program": "dft", "known_error": "In pure non-magnetic metals, plain r²SCAN missed 22 measured heats of solution by 0.13 eV on average and up to 0.5, 32 changes of volume by 0.6 Å³ and up to 3.8, with transition metals' the worst, and 18 bindings with a vacancy by 0.07 eV and up to 0.2, and all three heats at saturation were 0.3 to 0.7 eV too high; no compound was checked."}, "notes": ["One atom of As took the place of one of Al or Sc in a supercell of 48 atoms that repeats every 10.0 Å, and the atoms were relaxed in the fixed cell. Each of two unlike sites was calculated.", "No site between the atoms was calculated. Each relaxation kept its starting symmetry, so a lower form with less would have been missed. Zero-point motion and the entropy of vibrations are left out."], "caution": "The crystal's structure or ground state is in some doubt; see the notes after the results.", "values": {"replaces": "Al", "heat_of_solution_from_its_element_eV": 0.04, "chemical_potential_of_the_replaced_atom_for_that_heat_from_its_element_eV": -0.33, "heat_of_solution_at_saturation_eV": 1.64, "change_of_volume_Å3_per_solute_atom": 0.8, "strongest_binding_with_a_neighbouring_vacancy_that_is_not_rare_at_that_chemical_potential_eV": 0.48, "that_vacancy_is_of": "Al"}, "structure": {"cell": {"a": 4.086}, "sites": [["Sc", "1a", 0, 0, 0], ["Al", "3c", 0, 0.5, 0.5]], "relaxed_in": "r²SCAN", "starting_structure": "a calculated one from the Materials Project"}, "ground_state": {"method": "r²SCAN", "program": "dft", "energy_above_hull_meV_per_atom": 0, "magnetic_order": "none"}, "notes_on_the_results": {"notes": ["Its heat of solution on Al is 0.04 eV, counted from black As (space group Cmce, not its usual form). That is for the growth of the host that favours the solute most, with a chemical potential, counted from the element at 0 K, of −0.33 eV for Al, in equilibrium with solid ScAl₂ from the Materials Project. It would be 1.78 eV on Sc, in the growth that favours each. So those differences aren't site preferences. In a growth in which the host is poorest in Al, the As prefers the site of Al to that of Sc by 2.74 eV. In a growth in which the host is poorest in Sc, the As prefers the site of Al to that of Sc by 1.40 eV. At saturation the heat on Al is 1.64 eV, with chemical potentials, counted from the elements at 0 K, of −1.26 eV for As and 0.00 eV for Al, in equilibrium with elemental Al and solid ScAs from the Materials Project. The higher that is, the less dissolves.", "Relaxing moves the nearest atoms: 4 Sc by 0.08 Å inwards on average; 8 Al by 0.07 Å outwards on average. By the cell's stress and the host's bulk modulus, each atom of As would swell the crystal by 0.8 Å³, or 5% of a mean atom's volume. No moment was put on the solute.", "Its binding energy with a vacancy of Al at 2.89 Å is 0.48 eV, so they attract. There the As, which is on Al, moves 0.06 Å towards the empty site. With other neighbours it is 0.20 eV for Sc at 2.89 Å. Each is counted from the solute and the vacancy in cells of their own, with every cell corrected for its strain. A lone vacancy takes 1.19 eV on Al and 1.53 eV on Sc, in the growth for which the heat of solution is given. A kind that takes over 0.3 eV more than the cheapest is rare, and its binding doesn't count.", "The remaining notes are on the crystal's structure and ground state.", "Learned potentials relaxed some other structures of this formula and put them higher, and DFT didn't calculate them, so one may still be lower."]}, "run_times": {"this_property": ["Choice of a supercell: 2 s on 16 vCPUs (Intel Xeon).", "r²SCAN single point, 3 runs (4 atoms, 2,304 k-points): 13 to 18 s each on 4 vCPUs (AMD EPYC), summing to 48 s.", "r²SCAN single point, 12 runs: from 24 s (48 atoms, 3×3×3 k-mesh, spin-polarised) to 2.4 min (47 atoms, 192 k-points) on 16 vCPUs (AMD EPYC), summing to 13 min.", "r²SCAN relaxation in a fixed cell, 12 runs (3×3×3 k-mesh): from 13 s to 52 s (both of those: 48 atoms, 3 steps) on 16 vCPUs (AMD EPYC), summing to 5.2 min.", "Together these used 4.8 vCPU-hours.", "Its runs, timed or not, include those on the perfect crystal, but not any shared ones behind its elements' energies and its competing phases."]}}